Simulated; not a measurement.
{"title": "Dissociative adsorption, on bare Ru(0001): BCl₃ dissociates at its bond to Cl", "sort": "dissociative adsorption", "process": "Steps of this sort occur in chemical vapour and atomic layer deposition. These molecules and this surface are one of many combinations that were calculated for comparison, and need not be a working process.", "equation": "BCl₃ → BCl₂* + Cl*", "notation": "A star marks what is bound to the surface.", "surface": "bare Ru(0001)", "molecules": ["BCl₃, boron trichloride"], "series": [{"series": "on several surfaces: BCl₃ dissociates at its bond to Cl", "what_changes": "the surface", "here": "bare Ru(0001)"}, {"series": "on bare Ru(0001): MCl₃ dissociates at its bond to Cl", "what_changes": "the central atom M", "here": "B"}, {"series": "on bare Ru(0001): BL₃ dissociates at its bond to L", "what_changes": "the ligand L", "here": "Cl"}], "method": {"slab": "The slab was cut from the bulk crystal, with 4 atomic layers. The lowest 2 are held at the bulk's places. The cell has r²SCAN+rVV10's own lattice constants. For this record DFT relaxed all but the 32 held atoms of the slab's 64 (Ru₆₄), in a periodic cell of 10.79 by 10.79 Å at 120° (1.01 nm²) that is 22.5 Å high.", "dft": "Plane-wave PAW DFT in our DFT code, with a cutoff of 510 eV (around which the plane waves fade out), a 3×3 mesh of k-points shifted from Γ by 0.5 and 0.5 of a step, Gaussian smearing of 0.2 eV and a dipole correction. Each gas is one molecule in a box, at the same cutoff. Structures were converged on r²SCAN+rVV10's own forces, to 0.03 eV/Å unless a doubt says otherwise, by our optimiser, in which a learned potential only chooses the next point. Each energy is then a single point with a search for lower electronic states, magnetic ones included. The values in rev-vdW-DF2 and RPBE are such single points on r²SCAN+rVV10's structures, and not those methods' own minima or saddles. RPBE has no dispersion term, so can put a state that dispersion binds, as it does a large adsorbed molecule, far too high.", "search": "Paths were searched with the potential PET-MAD (PET-MAD-S 1.6, learned from r²SCAN without spin), with D3(BJ) added. From 6 choices of reacting atoms it relaxed 205 poses with the bonds half made, tried to climb from 17 of them to saddles, and drove the bonds from 20 other starts, and found 36 paths, repeats included. The choices were of these sorts: over one Ru atom; with the molecule's B brought to a Ru atom bonded to nine Ru, and its Cl to a Ru atom bonded to nine Ru. A second learned potential made 131 further searches for saddles and relaxed 200 poses of the adsorbed gas. 8 of the lowest paths were then tried in DFT. The record gives one that runs downhill from the gas if there is one, and otherwise the lowest, preferring those without side reactions. Each saddle has a negative curvature in DFT, and was followed down on both sides. A lower path, or another reaction altogether, may exist. Any barrier between the gas and the path's start wasn't searched for in DFT.", "zero_point_terms": "They are harmonic, from the vibrations of 5 atoms at and around the reacting bonds, with all the others held. Each is for r²SCAN+rVV10's own states, and needn't suit a method whose value is between others.", "warnings": "The optimiser's points go through the program's interface for dynamics, which can warn of a trajectory's energy whenever the search jumps to an unrelated structure. A real change of electronic state at a given structure shows against its single point, and is then listed as a doubt."}, "known_errors": ["This sort of step missed our check against measurements. Against 10 barriers from the gas to the dissociation of H₂, CH₄ and NH₃ on elemental metals, derived from experiments, r²SCAN+rVV10 was off by 0.34 eV on average (55% of their mean size), and too low in 9. Of 24 differences over 0.3 eV between those cases, r²SCAN+rVV10 had the right sign in 24, and was off by 0.26 eV (35%) on average. Most of the references are for a rigid face, where ours relaxes. That of H₂ on Ru is on the way in from the gas, where ours is a later saddle. No precursor was checked.", "In 97 random steps of this kind, searched with one potential, a second search with twice the tries found a path more than 0.1 eV lower, or one with no barrier, in 16, where barriers averaged 0.9 eV. Three slower ones hadn't ended, and neither search can find a mechanism that wasn't among its routes.", "On our structures, mostly of non-metals, VASP's single points repeated 133 of r²SCAN+rVV10's barriers to 0.008 eV on average (1% of their mean size), and 159 reaction energies to 0.012 eV (1%). A finer k-mesh moved such values by under 0.01 eV on average (under 1%), and by 0.17 eV at most.", "Energies are electronic ones, extrapolated to no smearing, with no zero-point, thermal or entropy terms and no spin–orbit coupling. They hold for this slab and coverage, and the slab's size wasn't varied for this case."], "reacting_bonds": {"site_and_mechanism": "over one Ru atom", "bonds_to_break": ["B65–Cl66"], "pairs_that_the_search_drew_together": ["B65–Ru55", "Cl66–Ru55"]}, "outcome": "One saddle was found on the path.", "values": [{"quantity": "barrier", "definition": "The energy of the saddle less that of the path's start.", "eV": {"r²SCAN+rVV10": 0.02, "rev-vdW-DF2": 0.03, "RPBE": 0.04}, "agreement": "The slab's 2 methods with dispersion span 0.01 eV.", "zero_point_term_to_add_eV": {"r²SCAN+rVV10": -0.01}}, {"quantity": "saddle's energy from the gas", "definition": "The energy of the saddle less that of the reactants apart. It's negative where the saddle lies below the gas's level.", "eV": {"r²SCAN+rVV10": -1.94, "rev-vdW-DF2": -1.56, "RPBE": -0.19}, "agreement": "The slab's 2 methods with dispersion agree on the sign, and span 0.38 eV, or 20% of r²SCAN+rVV10's value. RPBE, without dispersion, has the same sign as r²SCAN+rVV10.", "zero_point_term_to_add_eV": {"r²SCAN+rVV10": -0.04}}, {"quantity": "reverse barrier", "definition": "The energy of the saddle less that of the path's end.", "eV": {"r²SCAN+rVV10": 0.97, "rev-vdW-DF2": 0.9, "RPBE": 0.82}, "agreement": "The slab's 2 methods with dispersion span 0.07 eV, or 7% of r²SCAN+rVV10's value.", "zero_point_term_to_add_eV": {"r²SCAN+rVV10": -0.02}}, {"quantity": "adsorption energy", "definition": "The energy of the path's start less that of the reactants apart. It's negative where the gas binds, before it reacts. Only places near the reacting sites were searched.", "eV": {"r²SCAN+rVV10": -1.97, "rev-vdW-DF2": -1.59, "RPBE": -0.23}, "agreement": "The slab's 2 methods with dispersion agree on the sign, and span 0.38 eV, or 19% of r²SCAN+rVV10's value. RPBE, without dispersion, has the same sign as r²SCAN+rVV10.", "zero_point_term_to_add_eV": {"r²SCAN+rVV10": -0.02}}, {"quantity": "reaction energy", "definition": "The energy of the path's end less that of the reactants apart. It's negative where the step releases energy. The product is the minimum in which this path ends, and may not be the lowest.", "eV": {"r²SCAN+rVV10": -2.92, "rev-vdW-DF2": -2.47, "RPBE": -1.01}, "agreement": "The slab's 2 methods with dispersion agree on the sign, and span 0.45 eV, or 15% of r²SCAN+rVV10's value. RPBE, without dispersion, has the same sign as r²SCAN+rVV10.", "zero_point_term_to_add_eV": {"r²SCAN+rVV10": -0.01}}], "rate_constants": {"about": "log₁₀ of rates in s⁻¹ over one saddle at one site, by harmonic transition-state theory. Each takes its method's energies, and r²SCAN+rVV10's quantum vibrations of the atoms that the zero-point terms cover, with those under 50 cm⁻¹ raised to that. The spread is that of the methods with dispersion. It isn't the whole error, since tunnelling, other paths, anharmonic motion and the other atoms' entropy are left out. None is given where a barrier is too low for the theory, or from a molecule that the method binds by under 3kT. They haven't been checked against measurements, and aren't rates of growth or etching.", "tables": [{"of": "Backwards from the path's end over the saddle.", "rates": [{"celsius": 100, "log10_per_second": {"r²SCAN+rVV10": -0.1, "rev-vdW-DF2": 0.8, "RPBE": 2.0}, "spread_in_decades": 0.9}, {"celsius": 200, "log10_per_second": {"r²SCAN+rVV10": 2.6, "rev-vdW-DF2": 3.4, "RPBE": 4.3}, "spread_in_decades": 0.8}, {"celsius": 300, "log10_per_second": {"r²SCAN+rVV10": 4.4, "rev-vdW-DF2": 5.0, "RPBE": 5.8}, "spread_in_decades": 0.6}, {"celsius": 400, "log10_per_second": {"r²SCAN+rVV10": 5.7, "rev-vdW-DF2": 6.2, "RPBE": 6.9}, "spread_in_decades": 0.5}]}]}, "notes": ["A separate search over sites and conformers found no product of this equation alone that lies more than 0.05 eV below this path's."], "states": {"about": "All of these are r²SCAN+rVV10's, unless a key names another method. An atom's number is its place in the cell, and a bonded neighbour is any atom within about 1.3 times the sum of the covalent radii, which at a saddle can be a mere contact. Energies count from the surface before the step, with any arriving gas far away. An imaginary wavenumber is from DFT's curvature along a direction that the optimiser's model gave, so its size is a lower limit. Where a molecule has no bound empty level, its LUMO is a state of its box. A d band's centre is taken from 10 eV below the Fermi level to 5 eV above. The dipole is the whole cell's, and is positive where its positive end is on top.", "in_order": [{"state": "the surface before the step", "is": "a minimum", "bonded_neighbours_Å": {"Ru55": "9 Ru at 2.57 to 2.70"}, "bader_charges_e": {"Ru55": -0.06}, "work_function_eV": 5.15, "d_band_centres_from_the_fermi_level_eV": {"Ru55": -1.65}, "dipole_e_Å": 0.02}, {"state": "the arriving gas", "is": "a molecule of BCl₃", "lengths_Å": {"B65–Cl66": 1.74}, "bonded_neighbours_Å": {"B65": "Cl66 1.74, Cl67 1.74, Cl68 1.74", "Cl66": "B65 1.74"}, "bader_charges_e": {"B65": 2.12, "Cl66": -0.71}, "homo_lumo_gap_eV": {"r²SCAN+rVV10": 5.6}}, {"state": "the path's start", "is": "a minimum", "energy_eV": -1.97, "lengths_Å": {"B65–Cl66": 1.92, "B65–Ru55": 2.31, "Cl66–Ru55": 2.43}, "bonded_neighbours_Å": {"Ru55": "B65 2.31, Cl66 2.43, 9 Ru at 2.62 to 2.80", "B65": "Cl67 1.91, Cl68 1.91, Cl66 1.92, Ru55 2.31", "Cl66": "B65 1.92, Ru55 2.43"}, "bader_charges_e": {"Ru55": 0.08, "B65": 1.23, "Cl66": -0.59, "sum over the atoms from the gas": -0.58}, "work_function_eV": 4.83, "dipole_e_Å": 0.18, "other_bonds_since_the_reactants": "Ru51–Cl68 and Ru56–Cl67 formed"}, {"state": "the saddle", "is": "a saddle", "energy_eV": -1.94, "lengths_Å": {"B65–Cl66": 2.11, "B65–Ru55": 2.19, "Cl66–Ru55": 2.4}, "imaginary_wavenumber_per_cm": 161, "bonded_neighbours_Å": {"Ru55": "B65 2.19, Cl66 2.40, 9 Ru at 2.63 to 2.80", "B65": "Cl67 1.89, Cl68 1.89, Cl66 2.11, Ru55 2.19, Ru56 2.34, Ru51 2.34", "Cl66": "B65 2.11, Ru55 2.40"}, "bader_charges_e": {"Ru55": 0.07, "B65": 1.09, "Cl66": -0.49, "sum over the atoms from the gas": -0.63}, "work_function_eV": 4.91, "dipole_e_Å": 0.13, "other_bonds_since_the_reactants": "Ru51–B65, Ru51–Cl68, Ru56–B65 and Ru56–Cl67 formed"}, {"state": "the path's end", "is": "a minimum", "energy_eV": -2.92, "lengths_Å": {"B65–Cl66": 3.21, "B65–Ru55": 2.1, "Cl66–Ru55": 2.43}, "bonded_neighbours_Å": {"Ru55": "B65 2.10, Cl66 2.43, 9 Ru at 2.65 to 2.82", "B65": "Cl67 1.89, Cl68 1.89, Ru55 2.10, Ru51 2.19, Ru56 2.19", "Cl66": "Ru55 2.43, Ru54 2.47, Ru59 2.47"}, "bader_charges_e": {"Ru55": 0.08, "B65": 0.88, "Cl66": -0.47, "sum over the atoms from the gas": -0.81}, "work_function_eV": 4.89, "dipole_e_Å": 0.14, "other_bonds_since_the_reactants": "Ru51–B65, Ru51–Cl68, Ru54–Cl66, Ru56–B65, Ru56–Cl67 and Ru59–Cl66 formed"}]}, "structures": {"about": "Positions in Å of the reacting groups and the atoms that hold them, with the vacuum along +z. The slab is periodic in its plane, so two bonded atoms may be printed a cell apart. The minima and saddles are r²SCAN+rVV10's.", "the path's start": "Ru51 -1.40 5.42 12.37; Ru54 2.70 3.09 12.29; Ru55 1.40 5.42 12.38; Ru56 0.00 7.84 12.37; Ru59 4.07 5.46 12.29; B65 0.03 6.21 14.07; Cl66 1.57 5.32 14.81; Cl67 0.04 7.97 14.81; Cl68 -1.49 5.32 14.80", "the saddle": "Ru51 -1.40 5.42 12.36; Ru54 2.69 3.08 12.29; Ru55 1.40 5.42 12.39; Ru56 0.00 7.85 12.36; Ru59 4.07 5.47 12.29; B65 0.10 6.17 13.99; Cl66 1.81 5.18 14.74; Cl67 0.20 7.87 14.80; Cl68 -1.33 5.24 14.80", "the path's end": "Ru51 -1.42 5.41 12.37; Ru54 2.70 3.11 12.31; Ru55 1.40 5.42 12.42; Ru56 -0.01 7.87 12.37; Ru59 4.05 5.45 12.31; B65 0.02 6.21 13.80; Cl66 2.78 4.63 14.26; Cl67 0.43 7.75 14.82; Cl68 -1.10 5.09 14.82"}, "run_times": ["search for the step's paths with the learned potential PET-MAD and D3(BJ) (68 atoms): 797 s on 16 vCPUs (AMD EPYC).", "first guesses at the step's saddles with the learned potential PET-MAD and D3(BJ) (68 atoms): 129 s on 16 vCPUs (Intel Xeon).", "searches for saddles and their ends with a learned potential, and not DFT, 3 runs (68 atoms): 12 to 42 s each on one shared H100.", "turning groups about their bonds, with no energies: 1 s on 4 vCPUs (AMD EPYC).", "relaxations with a learned potential, and not DFT, 2 runs (68 atoms): 19 to 32 s each on one shared H100.", "checks of the proposed structures with the learned potential PET-MAD and D3(BJ), 2 runs (68 atoms): 20 to 57 s each on 8 vCPUs (AMD EPYC, Intel Xeon).", "r²SCAN+rVV10 relaxation in our DFT code, with the learned potential PET-MAD choosing the steps, 9 runs (64 to 68 atoms): 63 to 296 s each on 16 vCPUs (AMD EPYC, Intel Xeon).", "r²SCAN+rVV10 single point in our DFT code, with a search for lower electronic states, 12 runs (64 to 68 atoms): 371 to 1,071 s each on 16 vCPUs (AMD EPYC, Intel Xeon).", "r²SCAN+rVV10 relaxation of a molecule in our DFT code, with the learned potential PET-MAD choosing the steps (4 atoms): 14 s on 8 vCPUs (AMD EPYC).", "r²SCAN+rVV10 single point of a molecule in our DFT code, with a search for lower electronic states (4 atoms): 14 s on 8 vCPUs (AMD EPYC).", "r²SCAN+rVV10 search for saddles and their ends in our DFT code, with the learned potential PET-MAD choosing the steps (68 atoms): 1,961 s on 16 vCPUs (AMD EPYC).", "search for the lowest product with the learned potential PET-MAD and D3(BJ) (68 atoms): 140 s on 16 vCPUs (Intel Xeon).", "rev-vdW-DF2 single point of a molecule in our DFT code, with a search for lower electronic states (4 atoms): 19 s on 8 vCPUs (AMD EPYC).", "RPBE single point of a molecule in our DFT code, with a search for lower electronic states (4 atoms): 11 s on 8 vCPUs (AMD EPYC).", "rev-vdW-DF2 single point in our DFT code, with a search for lower electronic states (64 atoms): 184 s on 16 vCPUs (AMD EPYC).", "RPBE single point in our DFT code, with a search for lower electronic states (64 atoms): 156 s on 16 vCPUs (AMD EPYC).", "rev-vdW-DF2 single points on 3 structures in our DFT code, with a search for lower electronic states (68 atoms): 652 s on 16 vCPUs (AMD EPYC).", "RPBE single points on 3 structures in our DFT code, with a search for lower electronic states (68 atoms): 1,863 s on 16 vCPUs (Intel Xeon).", "r²SCAN+rVV10 force constants by finite differences in our DFT code, 4 runs (64 to 68 atoms): 118 to 4,887 s each on 16 vCPUs (AMD EPYC, Intel Xeon).", "r²SCAN+rVV10 force constants by finite differences in our DFT code (4 atoms): 71 s on 8 vCPUs (AMD EPYC)."]}